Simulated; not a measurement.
{"formula": "Bi8Se7", "space_group": "P-3m1", "property": "surface energy and work function", "of": {"face": "(0 0 0 1)", "terminations": ["Bi, with Bi at 1.74 Å, Se at 4.36 Å, Bi at 5.88 Å, Se at 7.74 Å, Bi at 9.62 Å, Se at 11.14 Å, Bi at 13.76 Å, Bi at 15.50 Å, Se at 18.12 Å, Bi at 19.65 Å, Se at 21.50 Å, Bi at 23.41 Å, Se at 24.90 Å, Se at 27.62 Å, Bi at 29.11 Å, Se at 31.02 Å, Bi at 32.87 Å, Se at 34.40 Å, Bi at 37.02 Å, Bi at 38.76 Å, Se at 41.39 Å, Bi at 42.91 Å, Se at 44.78 Å, Bi at 46.64 Å, Se at 48.17 Å, Bi at 50.79 Å, Bi at 52.53 Å, Se at 55.15 Å, Bi at 56.68 Å, Se at 58.53 Å, Bi at 60.44 Å, Se at 61.93 Å and Se at 64.65 Å beneath it as cut", "Se, with Bi at 1.52 Å, Se at 3.39 Å, Bi at 5.26 Å, Se at 6.78 Å, Bi at 9.40 Å, Bi at 11.15 Å, Se at 13.76 Å, Bi at 15.29 Å, Se at 17.15 Å, Bi at 19.05 Å, Se at 20.54 Å, Se at 23.26 Å, Bi at 24.75 Å, Se at 26.66 Å, Bi at 28.51 Å, Se at 30.04 Å, Bi at 32.66 Å, Bi at 34.40 Å, Se at 37.03 Å, Bi at 38.55 Å, Se at 40.42 Å, Bi at 42.29 Å, Se at 43.81 Å, Bi at 46.43 Å, Bi at 48.18 Å, Se at 50.79 Å, Bi at 52.32 Å, Se at 54.18 Å, Bi at 56.08 Å, Se at 57.58 Å and Se at 60.29 Å beneath it as cut"]}, "method": {"name": "r²SCAN+rVV10 on a slab", "program": "dft", "known_error": "In our r²SCAN tests, work functions were 0.2 eV too low on average and up to 0.7 (37 faces of 16 crystals), and five elements' mean surface energies within 21% of measurement; compounds' are untested."}, "notes": ["The surface stress is rough: in our test on one face of a metal, it went from 0.8 to 1.9 N/m with the mesh and the thickness.", "Layers, chains or molecules can stay where the learned potential left them, with forces under the limit, so the outer atoms' moves are unsure.", "The cut breaks no bond between nearest neighbours.", "The slab's two sides differ, so its energy and stress are their means, and any pair of numbers is in the order of the terminations.", "The slab is bare and stoichiometric. A learned potential (PET-OMat) chose its cut and starting positions, from which r²SCAN+rVV10 relaxed it, with its middle held. A reconstruction may have been missed, and no other thickness was tried.", "The values leave out spin–orbit coupling."], "caution": "The crystal's structure or ground state is in some doubt; see the notes after the results.", "values": {"mean_surface_energy_J_per_m2": 0.21, "cleavage_energy_meV_per_A2": 26.0, "work_function_eV": [4.33, 5.0], "mean_tensile_surface_stress_averaged_over_directions_N_per_m": 0.7, "outer_atoms_move_out_from_slab_middle_A": [{"Bi": 0.05}, {"Se": 0.0}]}, "structure": {"cell": {"a": 4.237, "c": 87.811}, "sites": [["Bi", "2c", 0, 0, 0.0685], ["Bi", "2c", 0, 0, 0.1356], ["Bi", "2c", 0, 0, 0.3333], ["Bi", "2c", 0, 0, 0.4004], ["Bi", "2d", "1/3", "2/3", 0.0213], ["Bi", "2d", "1/3", "2/3", 0.0883], ["Bi", "2d", "1/3", "2/3", 0.2861], ["Bi", "2d", "1/3", "2/3", 0.3532], ["Bi", "2d", "1/3", "2/3", 0.4901], ["Bi", "2d", "1/3", "2/3", 0.5571], ["Bi", "2d", "1/3", "2/3", 0.7567], ["Bi", "2d", "1/3", "2/3", 0.8216], ["Se", "1a", 0, 0, 0], ["Se", "2c", 0, 0, 0.1954], ["Se", "2c", 0, 0, 0.265], ["Se", "2c", 0, 0, 0.4603], ["Se", "2d", "1/3", "2/3", 0.1567], ["Se", "2d", "1/3", "2/3", 0.2263], ["Se", "2d", "1/3", "2/3", 0.4217], ["Se", "2d", "1/3", "2/3", 0.6169], ["Se", "2d", "1/3", "2/3", 0.6964], ["Se", "2d", "1/3", "2/3", 0.8819], ["Se", "2d", "1/3", "2/3", 0.9614]], "relaxed_in": "r²SCAN+rVV10", "starting_structure": "a calculated one from the Materials Project", "slab": {"atoms": 45, "thickness_A": 87.8, "surface_cell": {"a": 4.24, "b": 4.24, "gamma": 120.0}}}, "ground_state": {"method": "r²SCAN+rVV10", "program": "dft", "energy_above_hull_meV_per_atom": 6, "magnetic_order": "none"}, "notes_on_the_results": {"notes": ["Another cut of this face gives 0.15 J/m², as the mean of its two sides.", "The remaining notes are on the crystal's structure and ground state.", "The ground state's bands, in r²SCAN+rVV10, touch or overlap only slightly, and that functional can close a real gap."]}, "run_times": {"this_property": ["The learned potential PET-OMat, first guess at the structure, which DFT may not use (45 atoms): 11 s on 4 vCPUs (Intel Xeon).", "The learned potential PET-OMat, screening and relaxations of candidate slabs (at most 112 atoms, 1 face): 2.4 min on 16 vCPUs (AMD EPYC).", "r²SCAN+rVV10 relaxation in a fixed cell, 2 runs (45 atoms, 81 k-points, cell with vacuum): 82 s (4 steps) and 2.0 min (7 steps) on 16 vCPUs (AMD EPYC).", "r²SCAN+rVV10 single point, 3 runs (45 atoms, 169 k-points): from 50 s to 1.9 min (cell with vacuum) on 16 vCPUs (AMD EPYC), summing to 4.2 min.", "Together these used 2.7 vCPU-hours.", "These runs were for 2 cuts of its faces together."]}}